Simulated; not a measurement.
{"formula": "Ba2PdScO6", "space_group": "Fm-3m", "property": "relaxed structure and formation energy", "method": {"name": "r²SCAN", "program": "dft", "known_error": "On oxides and halides in our tests, it missed measured formation enthalpies by 0.07 eV per atom and volumes by 1% on average. Its competing phases and elements may have used any of our builds. Put on one zero, their energies agreed within 0.13 meV per atom in nine of ten, but about one magnetic run in fifty ended in another state."}, "notes": ["A learned potential took the relaxation's first steps, and DFT finished it. No distortion of lower symmetry was looked for, except any that an order of spins or orbitals brings, so the crystal may be unstable against one.", "The hull is built from a list of measured and predicted phases of these elements, in the same method. Most of those were relaxed by a learned potential and then loosely by DFT, which in a few left the potential's cell as it was.", "In our tests the cohesive energies of 22 transition metals missed by 0.4 eV per atom on average, and a compound carries its elements' errors in proportion.", "The states at the Fermi level are averaged over about 0.1 eV.", "The formation energy is relative to bcc Ba, fcc Pd (ferromagnetic in r²SCAN, unlike the real metal; the moments lower that metal by about 10 meV per Pd atom), hcp Sc (ferromagnetic in r²SCAN, unlike the real metal; the moments lower that metal by about 40 meV per Sc atom) and O₂ molecules.", "Our list of phases has no other structure of this formula, so none was compared.", "Without a U, r²SCAN can turn an insulating oxide or halide with moments into a metal.", "r²SCAN can give a metal moments that are too large, or that the real one lacks, and can choose the wrong order."], "caution": "Some of these results are doubtful; see the notes after them.", "values": {"formation_energy_eV_per_atom": -2.398, "energy_above_hull_meV_per_atom": 8, "cohesive_energy_eV_per_atom": 5.32, "band_gap_eV": 0.0, "states_at_fermi_level_per_eV_per_atom": 0.52, "unenhanced_sommerfeld_coefficient_mJ_per_K2_per_mol_of_atoms": 1.23, "density_g_per_cm3": 6.42, "volume_Å3_per_atom": 13.5, "magnetic_order": "ferromagnetic", "kind_of_order_is_decided_in_this_method": true, "net_moment_μB_per_formula_unit": 1.0, "dimensions_of_bonding": 3, "is_polar": false, "nearest_neighbours_Å": {"Pd–O": 1.99, "Sc–O": 2.09, "Ba–O": 2.88}, "neighbours": {"Ba": "12 O at 2.88 Å [BaO₁₂ cuboctahedron]", "Pd": "6 O at 1.99 Å [PdO₆ octahedron]", "Sc": "6 O at 2.09 Å [ScO₆ octahedron]", "O": "1 Pd at 1.99 Å, 1 Sc at 2.09 Å (Pd–O–Sc 180°) and 4 Ba at 2.88 Å"}, "shortest_distances_of_other_pairs_Å": {"Ba–Pd": 3.53, "Ba–Sc": 3.53}, "lowest_mixture_of_other_formulas": [{"formula": "BaPdO3", "space_group": "P6_3cm", "share_of_atoms": 0.5, "formation_energy_eV_per_atom": -1.664, "structure_is_by_analogy": true}, {"formula": "BaSc2O4", "space_group": "C2/c", "share_of_atoms": 0.35, "formation_energy_eV_per_atom": -3.602, "structure_is_from": "the Materials Project"}, {"formula": "BaO2", "space_group": "I4/mmm", "share_of_atoms": 0.15, "formation_energy_eV_per_atom": -2.087, "structure_is_from": "the Materials Project"}], "energy_above_that_mixture_meV_per_atom": 8}, "structure": {"cell": {"a": 8.144}, "sites": [["Ba", "8c", 0.25, 0.25, 0.25], ["Pd", "4a", 0, 0, 0], ["Sc", "4b", 0.5, 0.5, 0.5], ["O", "24e", 0.2438, 0, 0]], "relaxed_in": "r²SCAN", "before_relaxation": {"source": "a calculated one from the Alexandria database", "space_group": "Fm-3m", "cell": {"a": 8.251}, "sites": [["Ba", "8c", 0.25, 0.25, 0.25], ["Pd", "4a", 0, 0, 0], ["Sc", "4b", 0.5, 0.5, 0.5], ["O", "24e", 0.2451, 0, 0]]}}, "notes_on_the_results": {"notes": ["Through its 12 O, Ba shares faces with 6 Ba, 4 Pd and 4 Sc, and corners with 12 Ba. Through its 6 O, Pd shares faces with 8 Ba, and corners with 6 Sc. Through its 6 O, Sc shares faces with 8 Ba, and corners with 6 Pd.", "The relaxed crystal is itself among the listed phases, one from Alexandria.", "The Pd ions lie on a symmetry axis and, by a rough count from the net moment, may have their d level partly filled. Uniform strains that split it led to no clearly lower state, but no run started from a Jahn–Teller distortion that alternates from ion to ion. So r²SCAN could have missed a gap that needs such a distortion, or an order of the orbitals or charges."]}, "run_times": {"relaxation_and_ground_state": ["The learned potential PET-MAD, first guess at the structure, which DFT may not use (10 atoms): 11 s on 4 vCPUs (Intel Xeon).", "r²SCAN single point, 13 runs: from 5 s (10 atoms, 6×6×6 k-mesh, light settings) to 41 s (20 atoms, 108 k-points, spin-polarised, light settings) on 4 vCPUs (AMD EPYC), summing to 2.6 min.", "r²SCAN single point, 3 runs (spin-polarised): from 19 s (40 atoms, 64 k-points, light settings) to 49 s (40 atoms, 256 k-points) on 16 vCPUs (AMD EPYC), summing to 89 s.", "r²SCAN relaxation (10 atoms, 7×7×7 k-mesh, spin-polarised, 4 steps): 9 s on 16 vCPUs (AMD EPYC).", "r²SCAN single point with band energies (10 atoms, 1,024 k-points, bands at 72 k-points, spin-polarised): 11 s on 16 vCPUs (AMD EPYC).", "r²SCAN single point with band energies (10 atoms, 1,024 k-points, bands at 3 k-points, spin-polarised): 15 s on 4 vCPUs (AMD EPYC).", "Together these used 41 vCPU-minutes."]}}